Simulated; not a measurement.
{"formula": "PtF4", "space_group": "Fdd2", "property": "effective masses", "method": {"name": "r²SCAN without spin–orbit coupling or phonons, as the bare bands' conductivity masses, averaged over each edge's carriers at 300 K", "program": "The DFT code and BoltzTraP2 26.3.1"}, "notes": ["A carrier's mass is the harmonic mean over directions.", "The distance to the next band is the least at one k-point, among the states within 0.1 eV of the edge.", "Spin–orbit coupling on its heavy atoms can change the masses markedly.", "Coordinates of k are in the reciprocal axes of the conventional cell.", "The remaining notes are on the crystal's structure and ground state.", "In our tests on compounds of Rh, Ir, Pd, Pt or Au with oxygen or a halogen, the gap in r²SCAN was typically 30 to 50% narrower than HSE06's, which may itself be too wide.", "With spin–orbit coupling a gap in r²SCAN is usually too narrow, so it needn't be nearer the real one than the gap without."], "caution": "Some of these results are doubtful; see the notes after them.", "structure": {"cell": {"a": 9.288, "b": 9.568, "c": 5.732}, "sites": [["Pt", "8a", 0, 0, 0], ["F", "16b", 0.1181, 0.0857, 0.7766], ["F", "16b", 0.12, 0.0878, 0.2602]], "relaxed_in": "r²SCAN", "starting_structure": "a measured one from the Crystallography Open Database"}, "values": {"electron_mass_mₑ": 6.2, "electron_masses_by_direction_mₑ": {"along b": 4.9, "along c": 6.0, "along a": 8.7}, "electron_density_of_states_mass_mₑ": 11, "effective_density_of_conduction_states_at_300_K_per_cm3": 9.6e+20, "conduction_bottom_at": "near k = (0.19, 0.41, 0)", "distance_to_the_next_conduction_band_eV": 0.41, "hole_mass_mₑ": 12, "hole_masses_by_direction_mₑ": {"along b": 9.5, "along a": 13, "along c": 15}, "hole_density_of_states_mass_mₑ": 16, "effective_density_of_valence_states_at_300_K_per_cm3": 1.5e+21, "valence_top_at": "Γ", "distance_to_the_next_valence_band_eV": 0.05}, "ground_state": {"method": "r²SCAN", "program": "dft", "energy_above_hull_meV_per_atom": 0, "magnetic_order": "none"}, "notes_on_the_results": {"notes": ["With spin–orbit coupling the valence top is at a point near k = (0.01, 0.53, 0.22), so the holes' masses may differ from these.", "The gap of these bands, 1.84 eV, is well under HSE06's with spin–orbit coupling, 3.34, so their edges may be other states than the real ones, or have other shapes."], "on_the_method": {"known_error": "We have no test on bands as narrow as its electrons' and holes', whose masses depend strongly on the functional, and whose real carriers often hop as small polarons."}}, "run_times": {"this_property": ["r²SCAN single point with band energies, 4 runs (10 atoms, 72 k-points): from 4 s (bands at 2 k-points) to 18 s (bands at 167 k-points) on 4 vCPUs (AMD EPYC), summing to 39 s.", "r²SCAN single point with band energies, 3 runs (10 atoms, 72 k-points): from 9 s (bands at 320 k-points) to 12 s (bands at 288 k-points) on 16 vCPUs (AMD EPYC), summing to 31 s.", "BoltzTraP2, band interpolation and Boltzmann transport (10 atoms, 6 bands, 532 irreducible k-points): 31 s on 4 vCPUs (Intel Xeon).", "Together these used 13 vCPU-minutes."]}}